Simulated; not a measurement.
{"formula": "BaNd2ZnO5", "space_group": "I4/mcm", "property": "relaxed structure and ground state", "method": {"name": "B3LYP", "program": "our DFT code", "in_general": "The crystal is relaxed with density functional theory in our DFT code, a plane-wave PAW code, using B3LYP, a hybrid functional that was fitted to molecules, with a fifth of exact exchange, with spin. DFT starts from a learned potential's guess (PET-MAD or PET-OMat) where that lies near the starting structure, and from the starting structure too where the guess goes far. A few collinear magnetic orders are tried wherever a moment survives, and the relaxation keeps the starting symmetry unless such an order lowers it. All this is at 0 K, for perfectly ordered crystals, without zero-point energy, spin–orbit coupling, a Hubbard U or long-range dispersion forces. Here r²SCAN relaxes each crystal first and searches its magnetic orders. B3LYP then relaxes it again on a coarser k-mesh, and its energy is corrected to the usual mesh by the change that r²SCAN shows between the two. In HSE06, where we tested it, that leaves an error of about 2 meV per atom in an insulator, and up to 20 in a metal. Where both functionals give a crystal no moments and a gap of over 0.15 eV, and r²SCAN shows that the coarser mesh displaces its structure, that is corrected in the same way.", "caveats": ["Holding 4f in the core can leave false steps in formation energy against La and Lu, which keep it in the valence. We haven't measured them in B3LYP. A frozen 4f shell overstates the lanthanides' contraction. In our r²SCAN tests against measured cells, insulators' volumes were typically 2% too large with Pr or Nd and 1 to 2% too small with Dy to Tm, against 0.5% too large with Y, La or Lu.", "Our PAW files hold the 4f electrons of Nd in the core, as those of a trivalent ion, so its 4f moments and levels are left out unless a method treats that shell by name."]}, "notes": ["Nd is calculated as trivalent, with its 4f electrons held in the core, so their moment and levels are left out. Its PAW file is pslibrary's, regenerated by Quantum ESPRESSO 7.5's atomic code with an added f projector that was set by agreement with VASP.", "Holding 4f in the core can leave false steps in formation energy against La and Lu, which keep it in the valence. We haven't measured them in B3LYP. A frozen 4f shell overstates the lanthanides' contraction. In our r²SCAN tests against measured cells, insulators' volumes were typically 2% too large with Pr or Nd and 1 to 2% too small with Dy to Tm, against 0.5% too large with Y, La or Lu."], "values": {"volume_Å3_per_atom": 15.23, "density_g_per_cm3": 6.92, "formation_energy_eV_per_atom": -3.002, "band_gap_eV": 5.0, "least_direct_gap_eV": 5.15, "magnetic_order_without_4f_moments": "none"}, "structure": {"cell": {"a": 6.847, "c": 11.69}, "sites": [["Ba", "4a", 0, 0, 0.25], ["Nd", "8h", 0.1747, 0.6747, 0], ["Zn", "4b", 0, 0.5, 0.25], ["O", "4c", 0, 0, 0], ["O", "16l", 0.1436, 0.6436, 0.3691]], "relaxed_in": "B3LYP", "starting_structure": "a measured one from the Crystallography Open Database", "before_relaxation": {"space_group": "I4/mcm", "cell": {"a": 6.775, "c": 11.548}, "sites": [["Ba", "4a", 0, 0, 0.25], ["Nd", "8h", 0.174, 0.674, 0], ["Zn", "4b", 0, 0.5, 0.25], ["O", "4c", 0, 0, 0], ["O", "16l", 0.146, 0.646, 0.369]]}}, "measured": ["Measured at an unlisted temperature: a = 6.775 Å and c = 11.548 Å (Müller-Buschbaum and Sonne, Journal of the Less Common Metals, 1990; COD 2002509). The relaxed volume is 3.4% larger. In the measured cell, the relaxed fractional coordinates put every atom within 0.03 Å of its measured place."], "notes_on_the_results": {"notes": ["Relaxed BaNd₂ZnO₅: space group I4/mcm, 18 atoms in the primitive cell, 15.23 Å³ per atom, 6.92 g/cm³", "Neighbours: Ba has 10 O (2 at 2.92 and 8 at 2.98 Å). Nd has 8 O (2 at 2.33, 2 at 2.53 and 4 at 2.67 Å). Zn has 4 O at 1.97 Å [ZnO₄ tetrahedron, angles 90 to 120°]. O1 has 4 Nd at 2.53 Å and 2 Ba at 2.92 Å. O2 has 1 Zn at 1.97 Å, 3 Nd (1 at 2.33 and 2 at 2.67 Å) and 2 Ba at 2.98 Å. The shortest Nd–Zn distance is 3.38 Å, Nd–Nd 3.38 Å, Ba–Zn 3.42 Å and Ba–Nd 3.86 Å.", "Formation energy: −3.002 eV per atom, from bcc Ba (space group Im-3m), double hcp Nd (space group P6_3/mmc), hcp Zn (space group P6_3/mmc) and O₂ molecules.", "Magnetism: no moments. Nd's 4f moment is left out, since its 4f electrons are held in the core.", "r²SCAN had relaxed the crystal to 14.72 Å³ per atom.", "Band gap (B3LYP): 5.00 eV, indirect, from Γ to the zone-boundary point k = (0, 0, 1). The least direct gap is 5.15 eV, at the zone-boundary point k = (0, 0, 1). On this structure r²SCAN's gap is 3.55 eV, and its least direct gap is 3.74 eV. Here k is in the reciprocal axes of the conventional cell."]}, "run_times": {"this_calculation": ["The learned potential PET-OMat, first guess at the structure, which DFT may not use (18 atoms): 9 s on 4 vCPUs (AMD EPYC).", "Our DFT code, r²SCAN single point, 4 runs (18 atoms): from 5 s (16 k-points) to 11 s (32 k-points, spin-polarised) on 4 vCPUs (AMD EPYC), summing to 35 s.", "Our DFT code, r²SCAN relaxation (18 atoms, 32 k-points, 5 steps): 8 s on 4 vCPUs (AMD EPYC).", "Our DFT code, B3LYP relaxation (18 atoms, 16 k-points, 5 steps): 88 s on 16 vCPUs (AMD EPYC).", "Our DFT code, r²SCAN single point with band energies, 2 runs (18 atoms, 32 k-points): 6 s (bands at 12 k-points) and 11 s (bands at 42 k-points) on 4 vCPUs (AMD EPYC).", "Our DFT code, B3LYP single point with band energies (18 atoms, 16 k-points, bands at 1 k-point): 63 s on 16 vCPUs (AMD EPYC).", "Together these used 45 vCPU-minutes."]}}